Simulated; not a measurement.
{"formula": "Sr2Ni15Zn2", "space_group": "R-3m", "property": "plasma frequency and Fermi velocity", "method": {"name": "r²SCAN", "program": "The DFT code and BoltzTraP2 26.3.1", "known_error": "In our tests on 28 metals, its plasma frequencies missed the measured ones by 13% in the median and were mostly too high, most of all in the magnets Fe and FeSn, at 1.7 and 2.6 times the measured."}, "notes": ["BoltzTraP2 interpolated the bands from 5253 irreducible k-points. The sums over the Fermi surface are at 300 K, without spin–orbit coupling. The plasma frequency is Drude's, unscreened. All electrons are taken to have one mean free path λ, which isn't calculated. Correlations that make electrons heavier are left out.", "These are the figures of the magnetic order that is given, and can change much with that order.", "The remaining notes are on the crystal's structure and ground state.", "r²SCAN can give a metal moments that are too large, or that the real one lacks, and can choose the wrong order."], "structure": {"cell": {"a": 8.423, "c": 12.116}, "sites": [["Sr", "6c", 0, 0, 0.349], ["Ni", "9d", 0.5, 0, 0.5], ["Ni", "18f", 0.2872, 0, 0], ["Ni", "18h", 0.1624, 0.8376, 0.1776], ["Zn", "6c", 0, 0, 0.1002]], "relaxed_in": "r²SCAN", "starting_structure": "a calculated one from the Alexandria database"}, "values": {"plasma_frequency_eV": 3.02, "rms_fermi_velocity_1e5_m_per_s": 2.08, "resistivity_times_mean_free_path_1e-16_ohm_m2": 16.4, "lowest_plasma_frequency_eV": 2.84, "highest_plasma_frequency_eV": 3.11, "resistivity_times_mean_free_path_along_best_axis_1e-16_ohm_m2": 16.3, "resistivity_times_mean_free_path_along_worst_axis_1e-16_ohm_m2": 16.5, "spin_polarisation_of_current_percent": 60}, "ground_state": {"method": "r²SCAN", "program": "dft", "energy_above_hull_meV_per_atom": 47, "magnetic_order": "ferromagnetic"}, "notes_on_the_results": {"notes": ["The plasma frequency is 3.11 eV in the ab plane and 2.84 along c, with a root mean square of 3.02.", "The resistivity times λ is 16.5 × 10⁻¹⁶ Ω m² in the ab plane and 16.3 along c, with a harmonic mean of 16.4.", "The mean plasma frequency is 2.70 eV for the majority spin and 1.34 eV for the minority spin, which add in squares. In these sums the two spins have 0.16 and 0.89 states per eV and atom, with root-mean-square velocities of 4.74 and 1.00 × 10⁵ m/s. With one relaxation time, the current's spin polarisation is 60%, in favour of the majority spin."]}, "run_times": {"this_property": ["r²SCAN single point with band energies, 47 runs (19 atoms, 400 k-points, spin-polarised): from 46 s (bands at 160 k-points) to 3.8 min (bands at 250 k-points) on 16 vCPUs, summing to 93 min.", "BoltzTraP2, band interpolation and Boltzmann transport, 5 runs (19 atoms): from 6 s (24 bands, 50 irreducible k-points) to 33 s (26 bands, 2,128 irreducible k-points) on 4 vCPUs (AMD EPYC), summing to 62 s.", "BoltzTraP2, band interpolation and Boltzmann transport (19 atoms, 26 bands, 5,253 irreducible k-points): 2.3 min on 32 vCPUs (Intel Xeon).", "Together these used 26 vCPU-hours."]}}